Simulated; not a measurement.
{"formula": "FeCo", "space_group": "Cmmm", "property": "orbital make-up of the electronic states", "method": {"name": "r²SCAN, with Löwdin's projections of the states", "program": "our DFT code", "known_error": "In our tests on 61 crystals, our DFT code and VASP agreed within 0.05 eV on a centre and 1 point on a share nine times in ten, but another choice of orbitals often changes a share by 10 to 60% of itself, and typically moves a centre by 0.1 eV, or by 0.3 for an early metal's d and 0.7 for a metal's p."}, "notes": ["Our DFT code projects the states on free atoms' orbitals, made orthogonal by Löwdin's method, and our own script averages over energy, so counts and shares are approximate.", "A shell's centre is the mean energy of the middle 80% of its filled states, over all its element's atoms, and its marks are the means around their 10% and 90% points. Its count includes its share of the bonds, so a formally empty shell has one too.", "Energies are from the Fermi level, and states are counted down to −12 eV. A shell may have gaps between its marks, so its centre is a mean and needn't be a level. Weight in a distant band can pull a mark far out, and the centre too.", "Densities of states are of both spins, and are converged to about 5%, except beside narrow peaks and in dips. Those at the Fermi level are averaged over about 0.1 eV, so beside a steep edge they take in its tail.", "The rest of the states lies in shells that aren't named, such as most elements' outer s, or in no orbital, as between the atoms. Most metals' empty p shells aren't projected on, so their neighbours' counts and shares take in part of that weight.", "The remaining notes are on the crystal's structure and ground state.", "r²SCAN puts the magnetic metals Cr, Fe and Co too low in energy beside many of their compounds, so one that has been made can seem unstable, most of all where that element is among its competing phases.", "r²SCAN can give a metal moments that are too large, or that the real one lacks, and can choose the wrong order."], "structure": {"cell": {"a": 4.004, "b": 12.051, "c": 2.828}, "sites": [["Fe", "2a", 0, 0, 0], ["Fe", "4j", 0, 0.1685, 0.5], ["Co", "2c", 0.5, 0, 0.5], ["Co", "4i", 0, 0.3342, 0]], "relaxed_in": "r²SCAN", "starting_structure": "a calculated one from the Alexandria database"}, "values": {"filled_shells": {"Fe 3d": {"electrons_per_atom": 6.7, "centre_eV": -3.12, "lower_mark_eV": -5.2, "upper_mark_eV": -1.4}, "Co 3d": {"electrons_per_atom": 7.7, "centre_eV": -3.09, "lower_mark_eV": -5.1, "upper_mark_eV": -1.5}}, "states_at_the_fermi_level_per_eV_per_atom": 0.48, "mean_states_per_eV_per_atom_in_ranges_from_the_fermi_level": {"−1.5 to 0 eV": 0.57, "−0.3 to 0 eV": 0.36, "0 to 0.3 eV": 0.6, "0 to 1.5 eV": 1.03}, "shares_at_the_fermi_level_percent": {"Co 3d": 43, "Fe 3d": 39, "the rest": 19}, "states_at_the_fermi_level_per_eV_per_atom_of_its_element": {"Fe 3d": 0.37, "Co 3d": 0.41}}, "ground_state": {"method": "r²SCAN", "program": "our DFT code", "energy_above_hull_meV_per_atom": 68, "magnetic_order": "ferromagnetic"}, "notes_on_the_results": {"notes": ["Within 1.5 eV of the Fermi level the density of states, per eV and atom and averaged over about 0.1 eV, is highest (1.55) at +1.30 eV. Within 1.5 eV of the Fermi level it is lowest (0.30) at −0.30 eV.", "The remaining notes are on the crystal's structure and ground state.", "The crystal lies 68 meV per atom above another structure of this formula, a measured one (COD 9004229) in space group Pm-3m."]}, "run_times": {"this_property": ["Our DFT code, r²SCAN single point with density of states (6 atoms, 1,053 k-points, 6,647-point k-mesh for the density of states, spin-polarised): 76 s on 16 vCPUs (Intel Xeon)."]}}